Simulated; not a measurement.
{"formula": "La2Pt4AuGa3", "space_group": "P-4m2", "property": "plasma frequency and Fermi velocity", "method": {"name": "r²SCAN", "program": "The DFT code and BoltzTraP2 26.3.1", "known_error": "In our tests on 28 metals, its plasma frequencies missed the measured ones by 13% in the median and were mostly too high, most of all in the magnets Fe and FeSn, at 1.7 and 2.6 times the measured."}, "notes": ["BoltzTraP2 interpolated the bands from 270 irreducible k-points. The sums over the Fermi surface are at 300 K, without spin–orbit coupling. The plasma frequency is Drude's, unscreened. All electrons are taken to have one mean free path λ, which isn't calculated. Correlations that make electrons heavier are left out."], "structure": {"cell": {"a": 4.16, "c": 11.42}, "sites": [["La", "2g", 0, 0.5, 0.2552], ["Pt", "1a", 0, 0, 0], ["Pt", "1b", 0.5, 0.5, 0], ["Pt", "2g", 0, 0.5, 0.6578], ["Au", "1c", 0.5, 0.5, 0.5], ["Ga", "1d", 0, 0, 0.5], ["Ga", "2g", 0, 0.5, 0.8749]], "relaxed_in": "r²SCAN", "starting_structure": "a calculated one from the Alexandria database"}, "values": {"plasma_frequency_eV": 3.99, "rms_fermi_velocity_1e5_m_per_s": 6.0, "resistivity_times_mean_free_path_1e-16_ohm_m2": 19.4, "lowest_plasma_frequency_eV": 3.56, "highest_plasma_frequency_eV": 4.18, "resistivity_times_mean_free_path_along_best_axis_1e-16_ohm_m2": 17.3, "resistivity_times_mean_free_path_along_worst_axis_1e-16_ohm_m2": 25.4}, "ground_state": {"method": "r²SCAN", "program": "dft", "energy_above_hull_meV_per_atom": 27, "magnetic_order": "none"}, "notes_on_the_results": {"notes": ["The plasma frequency is 4.18 eV in the ab plane and 3.56 along c, with a root mean square of 3.99. On their own k-mesh, these sums have 0.33 states per eV and atom at the Fermi level.", "The resistivity times λ is 17.3 × 10⁻¹⁶ Ω m² in the ab plane and 25.4 along c, with a harmonic mean of 19.4."]}, "run_times": {"this_property": ["r²SCAN single point with band energies (10 atoms, 256 k-points, bands at 50 k-points): 28 s on 4 vCPUs (AMD EPYC).", "r²SCAN single point with band energies, 4 runs (10 atoms, 256 k-points): from 13 s (bands at 105 k-points) to 34 s (bands at 320 k-points) on 16 vCPUs (AMD EPYC), summing to 99 s.", "BoltzTraP2, band interpolation and Boltzmann transport, 3 runs (10 atoms): from 4 s (8 bands, 50 irreducible k-points) to 6 s (9 bands, 270 irreducible k-points) on 4 vCPUs (AMD EPYC), summing to 14 s.", "Together these used 29 vCPU-minutes."]}}